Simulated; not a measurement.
{"formula": "HfNi3Pt4", "space_group": "I4/mmm", "property": "optical response and colour of a metal", "method": {"name": "r²SCAN", "program": "dft", "known_error": "In our tests on 21 metals, its reflectance near 633 nm missed the measured one by 4 percentage points in the median, but by 19 to 28 in copper, TiN and AuAl₂, and in an earlier test by 38 in VN."}, "notes": ["The spectrum is that of independent particles, without local fields or spin–orbit coupling. The free electrons' damping isn't calculated, but taken as 0.1 eV. The transitions between bands are smeared by 0.1 eV, and their lifetimes, which would smooth peaks and dips, are left out.", "A reflectance is a flat surface's at normal incidence, and the colour is that of its mirror reflection in daylight. They and ε are means over polarisations. The film is free-standing and has that mean ε, and the sunlight is AM1.5G. The sphere is far smaller than the wavelength, and a value for a range is a mean over photon energy. The dip is the lowest clear local minimum from 390 to 750 nm, and its place is only rough.", "These are the figures of the magnetic order that is given, and can change much with that order. The plasma energy and colour can be far off if the moments are false.", "The lowest plasmon is taken as the first energy at which ε₁ rises through zero with an ε₂ under 2, or under 5 if that zero is sharp. The strongest peak of energy loss can lie far higher. Over 8 eV ε₁ often grazes zero, so the plasmon can be many eV wide, and another zero could have counted. Its energy hasn't been tested against measurement.", "The remaining notes are on the crystal's structure and ground state.", "r²SCAN can give a metal moments that are too large, or that the real one lacks, and can choose the wrong order."], "caution": "The crystal's structure or ground state is in some doubt; see the notes after the results.", "values": {"unscreened_plasma_energy_of_free_electrons_eV": 3.37, "least_unscreened_plasma_energy_over_polarisations_eV": 2.81, "polarisation_of_plasmon_and_onset": "across c", "lowest_plasmon_eV": 22.21, "interband_onset_eV": null, "reflectance_percent": {"450 nm": 58, "550 nm": 55, "633 nm": 55, "650 nm": 56}, "permittivity_at_633_nm": {"ε1": -0.11, "ε2": 21}, "dip_in_reflectance": {"wavelength_nm": 610, "reflectance_percent": 54}, "interband_ε2": {"0.5 eV": 88, "0.75 eV": 76, "1 eV": 66, "1.25 eV": 41, "1.5 eV": 30, "2 eV": 21, "3 eV": 17, "5 eV": 8.0}, "plasmonic_quality_−ε1/ε2_at_633_nm": 0.01, "colour_CIELAB": {"L*": 79, "a*": 0, "b*": -2, "C*": 2}, "sunlight_absorbed_by_an_opaque_piece_percent": 37, "daylight_through_a_10_nm_film_percent": 19, "width_of_hyperbolic_range_eV": 0.0, "absorption_of_a_small_sphere_in_water_um2_per_um3": {"400 to 700 nm": 12, "700 to 1350 nm": 4.0}, "mean_interband_ε2_from_800_to_2500_nm": 59}, "structure": {"cell": {"a": 3.9, "c": 14.869}, "sites": [["Hf", "2a", 0, 0, 0], ["Ni", "2b", 0, 0, 0.5], ["Ni", "4e", 0, 0, 0.2531], ["Pt", "8g", 0, 0.5, 0.1305]], "relaxed_in": "r²SCAN", "starting_structure": "a calculated one from the Alexandria database"}, "ground_state": {"method": "r²SCAN", "program": "dft", "energy_above_hull_meV_per_atom": 94, "magnetic_order": "ferromagnetic", "kind_of_order_is_decided_in_this_method": false}, "notes_on_the_results": {"notes": ["The free electrons' plasma energy is 3.37 eV (3.6 across c and 2.8 along c). The plasmon is given for light polarised across c, where the crystal conducts best. That polarisation's ε₁ first rises through zero at 0.56 eV, but with an ε₂ of 80 that is too damped to count as a plasmon. The lowest zero that is sharp, or has little loss, is the plasmon at 22.21 eV.", "For light polarised across c, the ε₂ of the transitions between bands is already over 1 at 0.3 eV, the lowest energy that is looked at, so no onset is given. A clear window, in which it stays under 1 just above the plasmon, is looked for only where the plasmon lies under 5 eV.", "At 633 nm, by axis, ε is 0.47 + 21i across c and −1.3 + 22i along c.", "The absorption of a small sphere of it in water has no strong, clear peak between 0.5 and 5 eV, but rises to 68 μm² per μm³ by 5 eV. The sphere's plasmon needs ε₁ near −3.5 and a small ε₂.", "From 2.35 eV to 2.70 eV, ε₁ is negative for one polarisation and positive for another, and that is the widest of several such stretches. But to count as hyperbolic it has to be larger in size than ε₂ in both, and no such range is 0.05 eV wide. Within that stretch it comes nearest at 2.56 eV, where ε is −3.7 + 23i across c and 2.3 + 21i along c.", "The remaining notes are on the crystal's structure and ground state.", "The magnetic order is undecided, since the lowest states are too close to rank with confidence."]}, "run_times": {"this_property": ["r²SCAN single point with independent-particle optics (8 atoms, 1,152 k-points, 154 bands, k·p interpolation between the k-points, spin-polarised): 2.2 min on 16 vCPUs (Intel Xeon)."]}}